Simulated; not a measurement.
{"formula": "NbS2", "space_group": "P6_3/mmc", "property": "one free layer's structure and bands, and the energy to peel it off the crystal", "method": {"name": "r²SCAN+rVV10, with HSE06 for the gap that is marked so", "program": "dft", "known_error": "Layers with moments or a Hubbard U are all but untested against measurement, and in our tests of r²SCAN+rVV10 on others its exfoliation energies lay within the wide scatter of measurements for three crystals and 35% under the one measurement for a fourth, the gaps of 11 monolayers were on average a fifth narrower than tunnelling spectra give on a substrate (which itself narrows them), and the ionisation energies of three dichalcogenides were within 0.15 eV of the usual values on a substrate, so that with the narrow gaps their affinities came out 0.4 to 0.6 eV too large, while wide-gap BN's ionisation energy was 1.5 eV too small. Those tests were all without HSE06."}, "notes": ["The gap is called direct or indirect in the zone of the layer's magnetic cell.", "X lies along the layer's a, and Y along its b.", "The layer's values leave out spin–orbit coupling.", "The free layer keeps the order of spins that it has within the crystal, and no other was tried.", "The crystal's spins or orbitals distort it. The bulk structure given here averages that out, but the layer keeps it, and its strain and contacts are counted from the distorted crystal.", "The shortest contact between the crystal's layers is S–S.", "The layer was relaxed with about 14 Å of vacuum between its images, keeping its symmetry, and wasn't tested for distortions or unstable vibrations. Its cell is converged to about 0.3% by its stress, with any steps made between relaxations in fixed cells.", "The space group and the ground state are the bulk crystal's, as are the sizes of the errors in the later notes, though their warnings about the method hold for the layer too.", "The remaining notes are on the crystal's structure and ground state.", "r²SCAN+rVV10 can choose the wrong magnetic order, or give one to a crystal that really has none."], "caution": "Some of these results are doubtful; see the notes after them.", "values": {"exfoliation_energy_meV_per_Å2": 22.7, "exfoliation_energy_meV_per_atom": 73, "layer_band_gap_eV": 0.28, "layer_gap_is_direct": false, "layer_least_direct_gap_eV": 0.38, "layer_valence_top_at": "Γ", "layer_conduction_bottom_at": "a point 0.8 of the way from Γ to X", "layer_band_gap_hse06_eV": 0.69, "layer_ionisation_energy_eV": 6.33, "layer_electron_affinity_eV": 6.05, "layer_magnetic_order": "antiferromagnetic", "layer_thickness_between_outermost_nuclei_Å": 3.12, "layer_strain_when_freed_percent": 0.0, "layer_spacing_in_the_crystal_Å": 6.07, "shortest_contact_between_layers_Å": 3.52}, "structure": {"free_layer": {"layer_group_in_its_standard_setting": "p-6m2", "cell": {"a": 3.337, "b": 11.583, "gamma": 90.0}, "columns": ["element", "x", "y", "height_Å", "moment_within_its_sphere_μB"], "atoms": [["Nb", 0.0, 0.1667, 0.0, 0.12], ["Nb", 0.0, 0.6667, 0.0, -0.12], ["Nb", 0.5, 0.4167, 0.0, 0.45], ["Nb", 0.5, 0.9167, 0.0, -0.45], ["S", 0.0, 0.3324, -1.56, 0.0], ["S", 0.0, 0.8324, -1.56, 0.0], ["S", 0.5, 0.0824, -1.56, 0.0], ["S", 0.5, 0.5824, -1.56, 0.0], ["S", 0.0, 0.3324, 1.56, 0.0], ["S", 0.0, 0.8324, 1.56, 0.0], ["S", 0.5, 0.0824, 1.56, 0.0], ["S", 0.5, 0.5824, 1.56, 0.0]], "relaxed_in": "r²SCAN+rVV10"}, "bulk_crystal": {"cell": {"a": 3.34, "c": 12.139}, "sites": [["Nb", "2b", 0, 0, 0.25], ["S", "4f", "1/3", "2/3", 0.1216]], "relaxed_in": "r²SCAN+rVV10", "starting_structure": "a calculated one from the Materials Project"}}, "ground_state": {"method": "r²SCAN+rVV10", "program": "dft", "energy_above_hull_meV_per_atom": 0, "magnetic_order": "antiferromagnetic"}, "notes_on_the_results": {"notes": ["Where the edges lie is less sure than the gap, since other valleys may come close.", "In HSE06, by the DFT code, at the same positions and without spin–orbit coupling, the layer's gap is 0.69 eV. The crystal's gap in HSE06 is 0.53 eV.", "The cell given is the layer's magnetic one, with 4 times the area of its chemical cell.", "The remaining notes are on the crystal's structure and ground state.", "In its magnetic order, a distortion shifts atoms by up to 0.02 Å, which is averaged out in the structure that is given.", "Calculated moments can open a gap as narrow as this crystal's in one that is really a metal, as r²SCAN's do in TaSe₂, though a real gap may also be wider."]}, "run_times": {"this_property": ["r²SCAN+rVV10 single point, 6 runs (24 atoms, 81 k-points, spin-polarised): 26 to 72 s each on 16 vCPUs (AMD EPYC), summing to 4.6 min.", "r²SCAN+rVV10 single point, 2 runs (12 atoms, 27 k-points, spin-polarised, cell with vacuum): 98 s to 1.8 min each on 4 vCPUs (AMD EPYC).", "r²SCAN+rVV10 relaxation in a fixed cell, 3 runs (12 atoms, 27 k-points, spin-polarised, cell with vacuum): from 50 s (3 steps) to 2.1 min (5 steps) on 16 vCPUs, summing to 3.7 min.", "r²SCAN+rVV10 single point with band energies, 2 runs (12 atoms, 27 k-points, spin-polarised, cell with vacuum): 82 s (bands at 37 k-points) and 1.8 min (bands at 63 k-points) on 16 vCPUs (AMD EPYC).", "HSE06 single point with band energies, 2 runs (12 atoms, 10 k-points, spin-polarised, cell with vacuum): 2.1 min (bands at 4 k-points) and 7.5 min (bands at 6 k-points) on 32 vCPUs.", "HSE06 single point with band energies, 2 runs (24 atoms, 24 k-points, spin-polarised): 13 min (bands at 4 k-points) and 17 min (bands at 7 k-points) on 16 vCPUs (AMD EPYC).", "PBEsol+U single point, 2 runs (6 k-points, spin-polarised): 8 s (24 atoms) and 9 s (12 atoms, cell with vacuum) on 4 vCPUs (AMD EPYC).", "HSE06 single point (12 atoms, 10 k-points, spin-polarised, cell with vacuum): 78 s on 32 vCPUs (AMD EPYC).", "HSE06 single point (24 atoms, 24 k-points, spin-polarised): 6.4 min on 16 vCPUs (Intel Xeon).", "Together these used 19 vCPU-hours."]}}